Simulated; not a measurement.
{"formula": "Ba6Bi2AsN", "space_group": "P2_1/c", "property": "spin–orbit splittings at the band edges", "method": {"name": "r²SCAN with spin–orbit coupling", "program": "dft", "known_error": "In our tests on 11 semiconductors with no atom heavier than tellurium, r²SCAN's split-off energies were typically 5% under the measured ones (in Carrier and Wei, arXiv:cond-mat/0403409), while its gaps are usually too narrow, and its spin splittings have had only one test against measurement (Sakano et al., arXiv:1205.3005)."}, "notes": ["The bands, and so the gap, were made self-consistent with spin–orbit coupling, with no atom moved.", "The crystal has an inversion, which with time reversal keeps every level twofold, so no band's spins are split."], "caution": "The crystal's structure or ground state is in some doubt; see the notes after the results.", "structure": {"cell": {"a": 8.05, "b": 8.342, "c": 14.088, "beta": 124.58}, "sites": [["Ba", "4e", 0.188, 0.024, 0.2671], ["Ba", "4e", 0.2586, 0.6859, 0.0412], ["Ba", "4e", 0.3601, 0.2175, 0.0433], ["Bi", "4e", 0.2657, 0.0538, 0.7505], ["As", "2a", 0, 0, 0], ["N", "2d", 0.5, 0, 0.5]], "relaxed_in": "r²SCAN+rVV10", "starting_structure": "a calculated one from the Alexandria database"}, "values": {"r²SCAN_gap_without_the_coupling_eV": 0.9, "r²SCAN_gap_with_the_coupling_eV": 0.9, "valence_top_at": "Γ", "conduction_bottom_at": "Γ", "valence_spin_splitting_meV": 0, "valence_spin_splitting_coefficient_α_eV_Å": 0, "conduction_spin_splitting_meV": 0, "conduction_spin_splitting_coefficient_α_eV_Å": 0}, "ground_state": {"method": "r²SCAN+rVV10", "program": "dft", "energy_above_hull_meV_per_atom": 80, "magnetic_order": "none"}, "notes_on_the_results": {"notes": ["Without the coupling, neither edge is a threefold level that lies clear of the other bands, so no split-off energy is given.", "The remaining notes are on the crystal's structure and ground state.", "Spin–orbit coupling narrows the gap in r²SCAN+rVV10 little, if at all. In our tests on such compounds of Pb, Bi or Po, that gap was typically 20 to 30% narrower than HSE06's, which may itself be too wide."]}, "run_times": {"this_property": ["r²SCAN single point (20 atoms, 18 k-points): 19 s on 4 vCPUs (AMD EPYC).", "r²SCAN single point (20 atoms, 60 k-points): 20 s on 16 vCPUs (AMD EPYC).", "r²SCAN single point with band energies, 2 runs (20 atoms, 36 k-points): 19 s (bands at 20 k-points) and 51 s (bands at 84 k-points) on 16 vCPUs (AMD EPYC).", "r²SCAN+SOC single point with band energies (20 atoms, 24 k-points, with a search for the band edges over many further k-points): 55 s on 16 vCPUs (AMD EPYC).", "Together these used 40 vCPU-minutes."]}}